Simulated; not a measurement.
{"formula": "Sr3Y(BO3)3", "space_group": "R-3", "property": "electronic permittivity and Born charges", "method": {"name": "HSE06 perturbation theory, with the ions held, on the structure from r²SCAN", "program": "dft", "known_error": "In our tests of HSE06 on 19 crystals without moments, the electronic permittivity was typically 2% from the measured one, and at worst 35% too low."}, "notes": ["The indices and the reflectance, at normal incidence, hold well below the gap and above the vibrations, and the polarisability is by Clausius and Mossotti's relation. A single permittivity is a mean over directions, and the single index and the reflectance follow from the mean electronic permittivity. The principal indices are listed lowest first, and the birefringence is their spread.", "Tensors have x along a and y in the plane of a and b, and a Born tensor is that of the atom at its site's listed position, with a row for each direction of the field. An element's sites are numbered in the structure's order.", "The structure's stability wasn't tested in HSE06.", "The remaining notes are on the crystal's structure and ground state.", "The gap in r²SCAN is typically 20 to 30% too narrow, by our tests."], "structure": {"cell": {"a": 12.372, "c": 9.382}, "sites": [["Sr", "18f", 0.0418, 0.4647, 0.3132], ["Y", "3a", 0, 0, 0], ["Y", "3b", 0, 0, 0.5], ["B", "18f", 0.0561, 0.2013, 0.2378], ["O", "18f", 0.0068, 0.7408, 0.8072], ["O", "18f", 0.0465, 0.8797, 0.1443], ["O", "18f", 0.0584, 0.1763, 0.3816]], "relaxed_in": "r²SCAN", "starting_structure": "a calculated one from the Materials Project"}, "values": {"electronic_permittivity": 2.92, "refractive_index": 1.71, "principal_refractive_indices": [1.7, 1.7, 1.728], "birefringence": 0.028, "reflectance_below_the_gap": 0.069, "electronic_polarisability_Å3_per_formula_unit": 19.3, "electronic_permittivity_tensor": [[2.89, 0, 0], [0, 2.89, 0], [0, 0, 2.99]], "born_charges_e": [{"site": "Sr", "mean": 2.5, "tensor": [[2.54, 0.14, 0.01], [0.12, 2.53, 0.04], [0.07, -0.03, 2.45]]}, {"site": "Y1", "mean": 3.72, "tensor": [[3.54, -0.22, 0], [0.22, 3.54, 0], [0, 0, 4.09]]}, {"site": "Y2", "mean": 3.75, "tensor": [[3.77, -0.05, 0], [0.05, 3.77, 0], [0, 0, 3.71]]}, {"site": "B", "mean": 2.05, "tensor": [[2.25, -0.82, -0.03], [-0.94, 1.16, -0.34], [-0.16, -0.24, 2.73]]}, {"site": "O1", "mean": -1.88, "tensor": [[-2.19, 0.41, -0.31], [0.54, -1.73, 0.21], [-0.31, 0.15, -1.71]]}, {"site": "O2", "mean": -1.93, "tensor": [[-1.98, 0, -0.44], [-0.07, -1.69, -0.12], [-0.53, -0.09, -2.13]]}, {"site": "O3", "mean": -1.99, "tensor": [[-1.56, 0.16, -0.21], [0.15, -1.76, 0.5], [-0.19, 0.59, -2.64]]}]}, "ground_state": {"method": "r²SCAN", "program": "dft", "energy_above_hull_meV_per_atom": 7, "magnetic_order": "none"}, "run_times": {"this_property": ["HSE06 single point (32 atoms, 2×2×2 k-mesh): 11 s on 16 vCPUs (AMD EPYC).", "HSE06 DFPT permittivity and Born charges with their ground state (32 atoms, 2×2×2 k-mesh): 4.3 min on 16 vCPUs (AMD EPYC).", "Together these used 71 vCPU-minutes."]}}